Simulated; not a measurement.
{"formula": "AuSn", "space_group": "P6_3/mmc", "property": "relaxed structure and ground state", "method": {"name": "optB88-vdW", "program": "VASP 6.6.1", "in_general": "The crystal is relaxed with density functional theory in VASP, a plane-wave PAW code, using optB88-vdW, a nonlocal van der Waals functional, with spin. DFT starts from a learned potential's guess (PET-MAD or PET-OMat) where that lies near the starting structure, and from the starting structure too where the guess goes far. A few collinear magnetic orders are tried wherever a moment survives, and the relaxation keeps the starting symmetry unless such an order lowers it. All this is at 0 K, for perfectly ordered crystals, without zero-point energy, spin–orbit coupling or a Hubbard U. VASP gives the energies, forces and stresses, and our own optimiser moves the atoms and the cell, with the stress corrected for the finite cutoff."}, "structure": {"cell": {"a": 4.401, "c": 5.704}, "sites": [["Au", "2a", 0, 0, 0], ["Sn", "2c", "1/3", "2/3", 0.25]], "relaxed_in": "optB88-vdW", "starting_structure": "a measured one from the Crystallography Open Database", "before_relaxation": {"space_group": "P6_3/mmc", "cell": {"a": 4.323, "c": 5.523}, "sites": [["Au", "2a", 0, 0, 0], ["Sn", "2c", "1/3", "2/3", 0.25]]}}, "values": {"volume_Å3_per_atom": 23.92, "density_g_per_cm3": 10.96, "formation_energy_eV_per_atom": -0.178, "band_gap_eV": 0.0, "magnetic_order": "none"}, "measured": ["Measured at an unlisted temperature: a = 4.323 Å and c = 5.523 Å (Zeitschrift für Physikalische Chemie, Abteilung B: Chemie der Elementarprozesse, Aufbau der Materie 14, 91, 1931; COD 1510301). Cells that old were often given in kX units, and so may be 0.2% too short. The relaxed volume is 7.0% larger."], "notes_on_the_results": {"notes": ["Relaxed AuSn: space group P6_3/mmc, 4 atoms in the primitive cell, 23.92 Å³ per atom, 10.96 g/cm³", "Neighbours: Au has 2 Au at 2.85 Å and 6 Sn at 2.91 Å. Sn has 6 Au at 2.91 Å. The shortest Sn–Sn distance is 3.82 Å.", "Formation energy: −0.178 eV per atom, from fcc Au (space group Fm-3m) and grey Sn (space group Fd-3m).", "Magnetism: no moments. No lower state came from starting with parallel spins.", "Band gap (optB88-vdW): none, so it is a metal. The density of states at the Fermi level, averaged over about 0.1 eV, is 0.36 per eV per atom."]}, "run_times": {"this_calculation": ["VASP, optB88-vdW single point, 3 runs (4 atoms, light settings): from 18 s (294 k-points) to 35 s (294 k-points, spin-polarised) on 16 vCPUs, summing to 77 s.", "The learned potential PET-OMat, finite-difference Hessian to precondition DFT's relaxation, 2 runs (4 atoms): 8 to 9 s each on 4 vCPUs (Intel Xeon).", "VASP, optB88-vdW relaxation, 2 runs (4 atoms, 3 steps): 77 s (294 k-points) and 4.4 min (1,440 k-points) on 16 vCPUs (Intel Xeon).", "VASP, optB88-vdW single point with band energies (4 atoms, 567 k-points, bands at 109 k-points): 63 s on 16 vCPUs (Intel Xeon).", "Together these used 2.2 vCPU-hours."]}}